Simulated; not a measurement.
{"material": "an amorphous solid of 24.7% Li₂O, 75.3% B₂O₃ by moles", "nominal_atomic_percent": {"B": 33.42, "Li": 10.96, "O": 55.61}, "how_its_cells_were_made": "The learned potential PET-MAD-S 1.6 cooled 6 melts of about 99 atoms (starting temperature 2300 to 3000 K) at 65 to 82 K/ps, with its pressure corrected to DFT's, to 45% of their starting temperature, and then to 300 K in a few ps. VASP, in r²SCAN+rVV10 without spin, then relaxed each glass's atoms and volume at 0 K. Springs kept the hot anions from pairing. So fast a quench leaves more disorder than a real glass has, and the composition may really crystallise or unmix.", "caution": "Some of these results are doubtful; see the notes after them.", "cell": "Number 1 of 6. One cell's values scatter about the glass's.", "atoms_in_the_cell": {"B": 33, "Li": 11, "O": 55}, "structure": {"method": "A learned potential's quench, last relaxed in r²SCAN+rVV10 by our DFT code.", "cubic_cell_side_angstrom": 10.123, "positions_angstrom": {"B": [[1.27, 4.78, 8.32], [8.67, 8.46, 5.97], [3.29, 8.33, 7.13], [7.44, 9.44, 3.91], [2.79, 6.37, 8.53], [5.32, 2.04, 9.24], [9.47, 6.35, 5.03], [9.63, 1.63, 3.61], [7.17, 5.31, 4.59], [9.42, 3.7, 7.66], [5.02, 6.71, 7.87], [7.9, 9.9, 1.55], [2.76, 0.56, 7.41], [5.45, 0.4, 1.15], [5.51, 6.98, 3.38], [4.83, 7.19, 0.96], [8.17, 4.94, 0.54], [3.29, 3.18, 0.06], [7.85, 2.8, 9.41], [3.12, 3.84, 4.67], [9.41, 0.74, 10.02], [5.97, 0.34, 7.51], [7.64, 8.75, 8.26], [1.6, 1.61, 9.37], [5.97, 0.83, 5.06], [4.15, 9.12, 3.12], [8.69, 5.67, 2.78], [2.53, 7.77, 1.74], [3.18, 9.87, 5.25], [6.82, 6.83, 9.41], [2.86, 4.21, 2.22], [0.99, 4.37, 5.91], [5.44, 3.41, 5.31]], "Li": [[5.82, 8.08, 5.57], [9.8, 8.22, 2.06], [0.87, 5.84, 0.77], [7.3, 5.03, 7.07], [0.4, 3.24, 1.4], [1.38, 7.31, 6.05], [8.33, 2.87, 5.54], [1.18, 6.06, 3.27], [3.35, 3.17, 7.29], [5.48, 4.39, 10.08], [4.07, 9.29, 9.78]], "O": [[7.88, 7.75, 9.15], [2.02, 2.6, 0.11], [6.33, 6.38, 8.0], [5.26, 6.53, 2.1], [6.61, 4.13, 5.37], [4.83, 1.03, 0.09], [4.17, 3.9, 5.62], [1.26, 7.4, 1.59], [2.88, 0.82, 6.08], [8.14, 3.4, 7.97], [2.19, 1.56, 8.14], [1.86, 5.61, 9.24], [9.0, 5.65, 1.43], [9.73, 7.68, 5.67], [6.62, 0.39, 3.95], [1.85, 4.62, 7.12], [6.81, 0.49, 1.23], [9.9, 3.64, 6.38], [3.24, 9.54, 7.99], [6.54, 9.58, 8.39], [7.71, 4.89, 3.3], [2.35, 7.38, 7.74], [9.03, 9.86, 0.79], [0.62, 5.64, 5.29], [8.54, 1.54, 9.4], [1.83, 3.62, 5.0], [0.63, 0.75, 9.73], [5.67, 7.48, 10.06], [8.51, 8.98, 7.22], [3.8, 0.02, 4.09], [7.13, 5.57, 10.07], [1.61, 4.63, 2.09], [5.91, 10.12, 6.17], [2.96, 8.33, 2.89], [3.56, 4.01, 3.39], [8.04, 9.13, 2.7], [10.12, 1.85, 2.48], [5.4, 1.49, 7.9], [3.5, 7.52, 0.72], [4.09, 5.94, 8.55], [7.7, 8.65, 5.0], [5.18, 8.25, 3.75], [2.88, 8.61, 5.76], [8.48, 3.65, 0.34], [6.44, 2.8, 9.64], [9.08, 1.38, 4.72], [3.69, 3.95, 1.1], [5.52, 2.09, 5.09], [8.23, 5.79, 5.49], [0.1, 4.2, 8.68], [9.44, 6.54, 3.53], [6.1, 6.28, 4.39], [4.64, 7.75, 7.1], [4.15, 3.05, 9.13], [4.64, 9.71, 1.86]]}}, "density": {"method": "The volume that VASP's r²SCAN+rVV10 gave after the learned potential's quench.", "known_error": "It was 4% from the measured density (root mean square) in 45 oxide glasses and dense films.", "g_per_cm3": 2.1}, "thermal_conductivity": {"method": "Calculated by the harmonic theory of Allen and Feldman, in r²SCAN+rVV10 without spin, by our plane-wave PAW DFT code. That relaxed the cell's atoms again at its volume, to 0.003 eV/Å, and found its force constants by perturbation theory, at 500 eV and Γ. They were interpolated to 4×4×4 wavevectors, with the long-ranged forces of the Born charges. A mode's diffusivity sums its couplings to the others by the heat flux, and we gave that sum's delta function a Gaussian's standard deviation of 1.9 meV, which is four spacings of the lower half of the modes. The modes have Bose–Einstein statistics, and the structure is frozen at every temperature. Anharmonicity, the long free paths of sound waves, any electrons' heat and a film's interfaces are left out.", "known_error": "It usually reads low, and it failed its check on films. For about 55 bulk oxide glasses at room temperature, it gave a median 0.8 of the measured value, and 0.65 to 1.1 for eight in ten. About a quarter of those were measured as diffusivities, which we multiplied by our own heat capacities. For 19 oxide and nitride films the median was 0.8 too, but that range was 0.5 to 1.6, and it predicted the changes between one laboratory's films no better than assuming none. In–Zn and In–Ga–Zn oxides read 0.45 to 0.75, and no oxide of Hf or Zr could be checked. Other temperatures are nearly unchecked, and the cold values can be much lower still, as Si₃N₄'s was at 100 K.", "at_300_k_w_per_m_k": 0.818, "along_x_y_and_z_at_300_k_w_per_m_k": [0.804, 0.701, 0.95], "by_temperature_w_per_m_k": {"100 K": 0.369, "150 K": 0.514, "200 K": 0.634, "250 K": 0.734, "300 K": 0.818, "400 K": 0.95, "500 K": 1.05, "600 K": 1.11}}, "dielectric_response": {"method": "Perturbation theory in r²SCAN+rVV10 by our DFT code, on a shifted 2×2×2 mesh, with the ions' part from the harmonic modes at Γ. One soft mode can dominate that part in a cell.", "known_error": "These weren't themselves checked against measurements. In 356 oxide cells both constants were a median 2% above those of a method in VASP, whose static constant erred by about 25% against measured oxides. That one was 1.6 to 1.8 times too high for five of nine films with much La or Zr, and only 0.4 to 0.6 of the four highest measured constants, those of Nb₂O₅, SrTa₂O₆, LaLuO₃ and a bismuth borate.", "electronic_dielectric_constant": 2.35, "static_dielectric_constant": 5.91, "mean_born_charges_e": {"B": 2.25, "Li": 1.08, "O": -1.57}}, "notes_on_the_results": {"caution": ["In this cell, as last relaxed in r²SCAN+rVV10 by our DFT code, boron has only two neighbours within 2 Å at 1 of 33 sites. The learned potential's fast quench often leaves such atoms, which a real glass needn't have. In r²SCAN+rVV10, cells with them typically have a harmonic mode at 1,800 to 2,100 cm⁻¹, which cells without them lack."]}, "run_times": ["r²SCAN+rVV10 relaxation, perturbation theory with a field and Allen–Feldman sums in our DFT code (99 atoms): 318 s on 16 vCPUs (AMD EPYC)."]}